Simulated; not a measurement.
{"material": "LaPd₃ on diamond(001)", "family": "contacts to diamond", "design": {"semiconductor": "diamond", "face": "(001)", "contact": "LaPd3", "termination": null}, "name": "LaPd₃ on diamond(001)", "semiconductor": "diamond", "semiconductor_face": "(001)", "contact": "LaPd3", "contact_structure": "relaxed from COD 1523422", "contact_space_group": "Pm-3m", "spin": "none, so any magnetic order is left out", "terminating_element": null, "segregated_element": null, "method": "Periodic cells of alternating semiconductor and contact, each with two interfaces and its own orientation of the contact, which takes the strain. The learned potential PET-MAD chose each cell's endings and arrangement. Our DFT code then relaxed all but the semiconductor's middle in r²SCAN (PAW, 480 eV). A barrier joins r²SCAN's Fermi level to the bulk's HSE06 band edges through the electrostatic potential in that middle, with spin–orbit coupling in the valence edge. It and the interface energy are means of the cell's two interfaces. The interface energy is against the bulk semiconductor and the strained contact, whose strain energy is the learned potential's, at the chemical potentials given, which are in the middle of any range that is left free, and against the pure element for any added atoms. That with no reservoir has each cell at the potentials that favour it least, of those that the two crystals allow. A relaxation has settled once its forces are under 0.12 eV/Å and the next step promises under 0.03 eV, or once they are under 0.35 eV/Å and two steps have gained under 0.03 eV.", "check_against_measurements": {"summary": "This method failed its comparison with measurements on such contacts. Against published hole barriers of 38 contacts on bare or terminated diamond, it was 0.62 eV off (root mean square), and 0.31 eV too high on average. The difference between two contacts or terminations was 0.66 eV off, which ties with the 0.67 eV of predicting none. Compounds and interface energies are unchecked. That comparison came before terminated faces were made to keep their order, and a rerun of most of those cases was no better. The calculated gap is 5.30 eV, against a measured 5.47 (as quoted by Baumann and Nemanich, Journal of Applied Physics 83, 2072, 1998). So these values are this method's, and aren't known to be a real contact's.", "properties": {}}, "notes": ["with one cell, the barrier is that of the arrangement found, and another search could give a different one", "every interface is clean and at 0 K; the search lets the outer 3 to 4 Å of each crystal mix, which for a reactive metal can take up most or all of the contact, as that may be only 11 Å thick", "the search is short and can miss the lowest arrangement, and the barriers have no image lowering or band bending", "the k-mesh is shifted to leave out the zone's centre, so states at a band's very edge aren't sampled; a negative barrier means that the Fermi level lies in the band, and its size is rough", "VASP supplied the band edges' small steps from the k-mesh to the true extrema, and the spin–orbit shift"], "electron_barrier_eV": 4.16, "hole_barrier_eV": 1.14, "hse06_band_gap_eV": 5.3, "interface_energy_J_per_m2": 4.15, "interface_energy_with_no_reservoir_J_per_m2": 4.71, "values_are": "means over the cells", "cells_without_a_result": 0, "barrier_standard_error_eV": 0.14, "barrier_standard_error_is": "from the 0.14 eV by which such a contact's cells usually scatter", "chemical_potentials_against_the_elements_eV": {"C": 0.0, "La": -1.66, "Pd": -0.55}, "cells": [{"contact_face": "(100)", "contact_strains_percent": [-5.2, -5.2], "area_angstrom2": 31.7, "formula": "C108La8Pd20", "electron_barrier_eV": 4.16, "hole_barrier_eV": 1.14, "interface_energy_J_per_m2": 4.15, "k_mesh": [6, 6, 1], "largest_force_eV_per_angstrom": 0.274, "relaxation_settled": true, "thickest_mixed_layer_angstrom": 0.0, "contact_atoms": 28, "contact_atoms_over_3.6_angstrom_from_the_semiconductors": 20, "structure_from_the_learned_potential": {"lattice_angstrom": [[2.518, 5.035, 0.0], [-5.035, 2.518, 0.0], [2.537, 1.267, 35.767]], "species": ["Pd", "Pd", "Pd", "Pd", "Pd", "Pd", "La", "La", "C", "C", "C", "C", "C", "C", "C", "C", "C", "C", "C", "C", "C", "C", "C", "C", "C", "C", "C", "C", "C", "C", "C", "C", "C", "C", "C", "C", "C", "C", "C", "C", "C", "C", "C", "C", "C", "C", "C", "C", "C", "C", "C", "C", "C", "C", "C", "C", "C", "C", "C", "C", "C", "C", "C", "C", "C", "C", "C", "C", "C", "C", "C", "C", "C", "C", "C", "C", "C", "C", "C", "C", "C", "C", "C", "C", "C", "C", "C", "C", "C", "C", "C", "C", "C", "C", "C", "C", "C", "C", "C", "C", "C", "C", "C", "C", "C", "C", "C", "C", "C", "C", "C", "C", "C", "C", "C", "C", "La", "Pd", "Pd", "La", "Pd", "Pd", "Pd", "Pd", "Pd", "Pd", "La", "La", "Pd", "Pd", "Pd", "Pd", "Pd", "Pd", "La", "La"], "cartesian_positions_angstrom": [[-2.704, 4.432, -13.098], [-1.464, 6.886, -13.052], [-0.12, 3.186, -13.027], [1.136, 5.621, -13.016], [-0.94, 5.036, -10.99], [0.595, 1.305, -10.984], [-2.028, 2.449, -10.977], [1.649, 3.893, -10.266], [-3.349, 3.849, -8.865], [-1.64, 3.836, -8.848], [-0.798, 6.247, -8.822], [-1.726, 1.199, -8.744], [-3.695, 2.525, -8.069], [-1.322, 2.542, -8.055], [-3.698, 5.0, -7.99], [-1.25, 5.035, -7.991], [1.187, 5.131, -7.926], [0.017, 2.515, -7.209], [0.003, 0.014, -7.196], [-2.504, 5.11, -7.096], [-0.016, 4.953, -7.071], [-2.522, 2.526, -7.063], [0.004, 1.263, -6.266], [-2.516, 6.326, -6.231], [0.002, 3.743, -6.22], [-0.012, 6.288, -6.2], [-2.505, 3.791, -6.205], [1.263, 3.774, -5.339], [-3.773, 3.79, -5.35], [-1.257, 1.247, -5.348], [-1.263, 6.306, -5.333], [-1.257, 3.76, -5.33], [1.258, 5.031, -4.448], [-3.781, 2.527, -4.448], [-1.259, 2.508, -4.448], [-1.259, 5.035, -4.448], [1.265, 2.519, -4.453], [0.0, 5.036, -3.561], [-2.518, 2.518, -3.561], [-2.518, 5.036, -3.561], [0.0, 0.0, -3.561], [0.0, 2.518, -3.561], [0.0, 6.294, -2.67], [-2.518, 3.777, -2.67], [-2.518, 6.294, -2.67], [0.0, 1.259, -2.67], [0.0, 3.777, -2.67], [1.259, 3.777, -1.78], [-1.259, 1.259, -1.78], [-1.259, 3.777, -1.78], [-1.259, 6.294, -1.78], [-3.777, 3.777, -1.78], [1.259, 5.036, -0.89], [-1.259, 2.518, -0.89], [-1.259, 5.036, -0.89], [-3.777, 2.518, -0.89], [1.259, 2.518, -0.89], [-2.518, 5.036, 0.0], [0.0, 0.0, 0.0], [0.0, 2.518, 0.0], [0.0, 5.036, 0.0], [-2.518, 2.518, 0.0], [-2.518, 6.294, 0.89], [0.0, 1.259, 0.89], [0.0, 3.777, 0.89], [-2.518, 1.259, 0.89], [-2.518, 3.777, 0.89], [-1.259, 3.777, 1.78], [-1.259, 6.294, 1.78], [-3.777, 3.777, 1.78], [1.259, 3.777, 1.78], [-1.259, 1.259, 1.78], [-1.259, 5.036, 2.67], [-3.777, 2.518, 2.67], [1.259, 2.518, 2.67], [1.259, 5.036, 2.67], [-1.259, 2.518, 2.67], [0.0, 2.518, 3.561], [0.0, 5.036, 3.561], [-2.518, 2.518, 3.561], [-2.518, 5.036, 3.561], [0.0, 0.0, 3.561], [-0.005, 6.294, 4.444], [-2.523, 3.773, 4.453], [-0.003, 3.776, 4.449], [-2.521, 6.297, 4.446], [-0.001, 1.262, 4.453], [-1.264, 3.785, 5.338], [1.258, 3.764, 5.339], [-3.78, 3.78, 5.349], [-1.265, 1.258, 5.332], [-1.261, 6.296, 5.337], [1.26, 5.021, 6.215], [-1.267, 2.528, 6.217], [-3.775, 2.516, 6.228], [-1.266, 5.048, 6.232], [-3.778, 5.03, 6.245], [0.006, 5.046, 7.092], [-0.018, 2.505, 7.096], [-2.521, 7.514, 7.11], [-2.516, 2.544, 7.12], [-2.514, 5.033, 7.158], [-0.007, 3.786, 7.952], [-0.022, 1.168, 7.964], [-2.51, 1.329, 7.989], [-2.519, 3.784, 8.084], [-2.5, 6.286, 8.096], [-3.851, 3.86, 8.814], [-1.255, 1.246, 8.882], [-1.184, 6.246, 8.882], [1.195, 3.793, 8.942], [-1.184, 3.777, 8.957], [0.786, 2.447, 9.63], [-0.806, 2.462, 9.711], [0.874, 5.083, 9.733], [-0.836, 5.096, 9.76], [-3.377, 2.63, 11.156], [-1.91, 5.081, 11.883], [-0.929, 1.267, 11.896], [0.505, 3.71, 11.866], [-3.888, 4.367, 13.91], [-2.622, 6.963, 13.923], [-1.45, 3.117, 13.952], [-0.166, 5.693, 14.0], [-0.776, 1.256, 16.168], [-2.042, 5.032, 16.162], [0.483, 3.771, 16.095], [-3.297, 2.515, 16.16], [-2.674, 6.919, 18.331], [-1.398, 3.151, 18.331], [-0.144, 5.654, 18.332], [-3.928, 4.413, 18.332], [-0.775, 1.257, 20.492], [-2.039, 5.035, 20.499], [0.484, 3.772, 20.575], [-3.294, 2.517, 20.509]]}, "structure_relaxed_in_r2scan": {"lattice_angstrom": [[2.518, 5.035, 0.0], [-5.035, 2.518, 0.0], [2.493, 1.259, 35.84]], "species": ["Pd", "Pd", "Pd", "Pd", "Pd", "Pd", "La", "La", "C", "C", "C", "C", "C", "C", "C", "C", "C", "C", "C", "C", "C", "C", "C", "C", "C", "C", "C", "C", "C", "C", "C", "C", "C", "C", "C", "C", "C", "C", "C", "C", "C", "C", "C", "C", "C", "C", "C", "C", "C", "C", "C", "C", "C", "C", "C", "C", "C", "C", "C", "C", "C", "C", "C", "C", "C", "C", "C", "C", "C", "C", "C", "C", "C", "C", "C", "C", "C", "C", "C", "C", "C", "C", "C", "C", "C", "C", "C", "C", "C", "C", "C", "C", "C", "C", "C", "C", "C", "C", "C", "C", "C", "C", "C", "C", "C", "C", "C", "C", "C", "C", "C", "C", "C", "C", "C", "C", "La", "Pd", "Pd", "La", "Pd", "Pd", "Pd", "Pd", "Pd", "Pd", "La", "La", "Pd", "Pd", "Pd", "Pd", "Pd", "Pd", "La", "La"], "cartesian_positions_angstrom": [[-2.59, 4.423, -13.12], [-1.333, 6.901, -13.082], [-0.031, 3.177, -13.036], [1.234, 5.64, -13.045], [-0.818, 5.037, -11.02], [0.675, 1.302, -10.999], [-1.935, 2.457, -10.952], [1.754, 3.894, -10.444], [-3.354, 3.852, -8.88], [-1.626, 3.822, -8.846], [-0.839, 6.249, -8.851], [-1.714, 1.171, -8.78], [-3.703, 2.524, -8.076], [-1.324, 2.528, -8.051], [-3.706, 5.012, -7.991], [-1.252, 5.029, -7.997], [1.185, 5.107, -7.933], [0.007, 2.509, -7.208], [0.002, 0.014, -7.195], [-2.505, 5.098, -7.101], [-0.018, 4.95, -7.08], [-2.526, 2.517, -7.072], [0.005, 1.264, -6.27], [-2.515, 6.32, -6.238], [-0.005, 3.74, -6.224], [-0.008, 6.28, -6.204], [-2.507, 3.784, -6.208], [1.26, 3.776, -5.344], [-3.777, 3.784, -5.347], [-1.254, 1.248, -5.347], [-1.265, 6.304, -5.338], [-1.256, 3.762, -5.328], [1.259, 5.03, -4.45], [-3.778, 2.52, -4.449], [-1.258, 2.508, -4.447], [-1.259, 5.036, -4.449], [1.26, 2.521, -4.452], [0.0, 5.036, -3.561], [-2.518, 2.518, -3.561], [-2.518, 5.036, -3.561], [0.0, 0.0, -3.561], [0.0, 2.518, -3.561], [0.0, 6.294, -2.67], [-2.518, 3.777, -2.67], [-2.518, 6.294, -2.67], [0.0, 1.259, -2.67], [0.0, 3.777, -2.67], [1.259, 3.777, -1.78], [-1.259, 1.259, -1.78], [-1.259, 3.777, -1.78], [-1.259, 6.294, -1.78], [-3.777, 3.777, -1.78], [1.259, 5.036, -0.89], [-1.259, 2.518, -0.89], [-1.259, 5.036, -0.89], [-3.777, 2.518, -0.89], [1.259, 2.518, -0.89], [-2.518, 5.036, 0.0], [0.0, 0.0, 0.0], [0.0, 2.518, 0.0], [0.0, 5.036, 0.0], [-2.518, 2.518, 0.0], [-2.518, 6.294, 0.89], [0.0, 1.259, 0.89], [0.0, 3.777, 0.89], [-2.518, 1.259, 0.89], [-2.518, 3.777, 0.89], [-1.259, 3.777, 1.78], [-1.259, 6.294, 1.78], [-3.777, 3.777, 1.78], [1.259, 3.777, 1.78], [-1.259, 1.259, 1.78], [-1.259, 5.036, 2.67], [-3.777, 2.518, 2.67], [1.259, 2.518, 2.67], [1.259, 5.036, 2.67], [-1.259, 2.518, 2.67], [0.0, 2.518, 3.561], [0.0, 5.036, 3.561], [-2.518, 2.518, 3.561], [-2.518, 5.036, 3.561], [0.0, 0.0, 3.561], [-0.003, 6.292, 4.451], [-2.513, 3.777, 4.447], [0.004, 3.776, 4.451], [-2.517, 6.294, 4.452], [0.0, 1.262, 4.452], [-1.259, 3.78, 5.338], [1.262, 3.769, 5.344], [-3.772, 3.774, 5.336], [-1.261, 1.256, 5.337], [-1.258, 6.298, 5.346], [1.263, 5.024, 6.224], [-1.261, 2.526, 6.222], [-3.772, 2.522, 6.233], [-1.258, 5.042, 6.238], [-3.772, 5.023, 6.239], [0.01, 5.043, 7.1], [-0.01, 2.506, 7.095], [-2.518, 7.512, 7.115], [-2.51, 2.546, 7.124], [-2.511, 5.038, 7.158], [-0.008, 3.776, 7.965], [-0.019, 1.173, 7.967], [-2.498, 1.324, 7.987], [-2.518, 3.79, 8.084], [-2.504, 6.28, 8.098], [-3.852, 3.847, 8.821], [-1.25, 1.253, 8.888], [-1.181, 6.267, 8.879], [1.198, 3.784, 8.939], [-1.188, 3.782, 8.964], [0.806, 2.429, 9.67], [-0.837, 2.473, 9.74], [0.896, 5.079, 9.734], [-0.832, 5.107, 9.768], [-3.288, 2.634, 11.336], [-1.852, 5.078, 11.886], [-0.825, 1.261, 11.906], [0.575, 3.716, 11.84], [-3.814, 4.381, 13.932], [-2.56, 6.953, 13.924], [-1.345, 3.125, 13.968], [-0.084, 5.682, 14.006], [-0.697, 1.258, 16.157], [-1.96, 5.034, 16.147], [0.563, 3.773, 16.15], [-3.22, 2.518, 16.174], [-2.597, 6.924, 18.363], [-1.329, 3.143, 18.364], [-0.076, 5.653, 18.363], [-3.852, 4.415, 18.363], [-0.704, 1.259, 20.57], [-1.967, 5.035, 20.579], [0.556, 3.774, 20.577], [-3.227, 2.519, 20.553]]}}], "notes_on_the_results": {"notes": ["the search could add or remove atoms at the chemical potentials given, as if from a reservoir, and the interface energy includes what that gained; had the two crystals been their only source, with pure elements left over, the same cells would give 4.71 J/m², or less if those elements reacted in turn"]}, "run_times": ["structure search with the learned potential PET-MAD (136 atoms): 480 s on 16 vCPUs (Intel Xeon).", "r²SCAN relaxation in our DFT code (136 atoms): 247 s on 16 vCPUs (Intel Xeon).", "r²SCAN single point in our DFT code (136 atoms): 553 s on 16 vCPUs (Intel Xeon)."]}